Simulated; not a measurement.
{"fragment": "AlH2(acac)", "formula": "AlC5H9O2", "abbreviations": {"acac": "acetylacetonate, C5H7O2"}, "face": "RuAl(100)", "about": "Part of a network of reactions for the thermal atomic layer deposition of RuAl on itself. The slab was cut from the crystal at rev-vdW-DF2's lattice (a = 2.993 Å), and is 8.8 Å thick, with its lowest 57% of atoms held and Al outermost. In rev-vdW-DF2 it had the lowest surface energy of 8 endings of 5 low-index faces that aren't polar, each in its smallest cell, at chemical potentials midway between those of the film's equilibria with its two neighbouring solids. In rev-vdW-DF2's tests of this slab with Cl, CO and an adatom, a finer k-mesh than the energies' moved an energy of adsorption by up to 0.02 eV (0.9%), a wider cell (where the site was the same) by 0.02 eV (0.9%), and more held layers by 0.02 eV (1.2%), where the percentages are of those energies' mean size.", "method": "Plane-wave PAW DFT. rev-vdW-DF2 made the structures and vibrations, from starts that learned potentials proposed, and r²SCAN+rVV10, optB88-vdW and RPBE are single points on those structures. optB88-vdW is close kin to rev-vdW-DF2, so their agreement shows little, and RPBE has no dispersion, so it binds large fragments too weakly. A star marks what is adsorbed. Each fragment is alone in its cell on a clean face, where a film that grows is crowded and rough. Energies are electronic, with no zero-point energy unless they say so. The slab is Al48Ru36, with its lowest 48 atoms held, in a cell of 1.07 nm² by 27.5 Å, with a dipole correction. Its k-mesh is 2×2 shifted for structures and 3×3 for energies, which are extrapolated from a Gaussian smearing of 0.2 eV. Each energy had a search for lower electronic states. rev-vdW-DF2's also tested for a magnet, and the other methods have spin only where it found one. Free molecules and solids were relaxed in rev-vdW-DF2 too, in cells and meshes of their own, and each method has one cutoff for them and the slab. Atoms count as bonded within 1.22 times the sum of their covalent radii plus 0.1 Å, and hollows of different stacking aren't told apart. Wavenumbers are with the slab held still, so by the reduced mass the stretch of a bond to one of its atoms is too low, by up to about half where that atom is much the lighter.", "search": "The learned potential PET-MAD relaxed 112 starts, which were made by docking it at random sites. It then tried 96 changes to the lowest. Another learned potential relaxed 144 more starts. DFT relaxed 4 of the proposed structures.", "known_errors": ["Against 9 binding energies of H, O and small molecules on Ru, Rh and Ir, derived from measurements, the mean absolute error was 0.33 eV (29% of the mean size) in rev-vdW-DF2, 0.49 (43%) in r²SCAN+rVV10, 0.33 (29%) in optB88-vdW and 0.29 (25%) in RPBE. In rev-vdW-DF2, all of them were too strong. RPBE's error is mostly that of NH₃ and two alkanes, which it binds too weakly or not at all. In rev-vdW-DF2, 7 differences between them of over 0.2 eV (0.61 on average) were 25% off, and 100% had the right sign. So rev-vdW-DF2 missed our pass mark (0.2 eV and 25%, with differences under 50% off and 85% right in sign). Trends between faces are barely tested. No measured case had a halogen, a precursor or a large ligand, or was on Mo or a compound.", "In all 26 whole reactions that were checked against tabulated enthalpies (of metal halides, carbonyls and RuO₄), all four methods put the way from the gaseous precursor to the film too far uphill, by a mean 1.6 to 1.9 eV a molecule (47% to 57% of the mean size). Their spread doesn't show this error, and how it's shared among the steps is unknown.", "A random 75 early fragments were searched again, about three times as hard and from another seed. In rev-vdW-DF2 that found a state over 0.1 eV lower (3% of a mean formation energy) in 6 of them, by at most 0.8 eV. The larger ones among them had had about 50 to 65 starts on PET-MAD, where later ones have 112."], "first_starts_that_became_something_else_on_PET-MAD": {"AlH(acac)* + H*": 20, "Al(acac)* + 2 H*": 6, "AlH2(CH3C(O)CC(CH3)O)* + H*": 4, "AlH2(cyclo[C(CH3)(O)C(CH3)(O)CH])*": 1, "others": 1}, "adsorption_energy_eV": {"reaction": "AlH2(acac)(g) → AlH2(acac)*", "rev-vdW-DF2": -2.93, "r²SCAN+rVV10": -3.06, "optB88-vdW": -3.0, "RPBE": -1.44, "range": "1.62 eV, 62% of their mean size (0.13 eV without RPBE)", "signs": "agree"}, "formation_energy_eV": {"reaction": "Al(solid) + 5 CH4(g) + 2 H2O(g) → AlH2(acac)* + 7.5 H2(g)", "rev-vdW-DF2": 1.3, "r²SCAN+rVV10": 1.87, "optB88-vdW": 0.89, "RPBE": 3.75, "range": "2.86 eV, 146% of their mean size (0.98 eV without RPBE)", "signs": "agree"}, "desorption": {"about": "Whole, by detailed balance with an ideal gas, assuming that every collision sticks with no barrier, on 15 sites a nm². It may react sooner. The adsorbate's atoms vibrate harmonically on a rigid slab, with imaginary modes and those under 50 cm⁻¹ raised to that, which understates the entropy of what is loosely bound.", "°C": [200, 300, 400], "rev-vdW-DF2_zero_point_change_on_adsorbing_eV": -0.01, "free_energy_of_adsorption_at_10_Pa_eV": {"rev-vdW-DF2": [-1.34, -1.0, -0.67], "r²SCAN+rVV10": [-1.47, -1.13, -0.8], "optB88-vdW": [-1.41, -1.07, -0.74], "RPBE": [0.15, 0.49, 0.83]}, "log10_rate_constant_per_s": {"rev-vdW-DF2": [-10.4, -5.0, -1.2], "r²SCAN+rVV10": [-11.8, -6.1, -2.2], "optB88-vdW": [-11.2, -5.6, -1.7], "RPBE": [5.5, 8.1, 10.0], "range": [17.3, 14.2, 12.2], "range_without_RPBE": [1.4, 1.1, 1.0]}}, "in_rev-vdW-DF2": {"bonded": "Al to 4 Al and 1 Ru; C to 1 Al; O to 1 Al (×2); H to 1 Al (×2)", "bonds_to_the_slab_Å": {"Al1–Al(s)": [2.63, 2.65, 2.69, 2.73], "Al1–Ru(s)": [2.7], "C6–Al(s)": [2.26], "O7–Al(s)": [1.85], "O15–Al(s)": [1.92], "H16–Al(s)": [1.85], "H17–Al(s)": [1.81]}, "own_bonds_Å": {"C2–C6": 1.52, "Al1–O7": 1.92, "C6–O7": 1.5, "C6–C8": 1.46, "C8–C10": 1.36, "C10–C11": 1.49, "Al1–O15": 1.89, "C10–O15": 1.4, "Al1–H16": 1.75, "Al1–H17": 1.79}, "bader_charge_e": -1.92, "bader_charges_e": {"Al1": 2.25, "C2": 0.04, "C6": -0.08, "O7": -1.41, "C8": -0.06, "C10": 0.39, "C11": 0.04, "O15": -1.45}, "work_function_eV": {"clean": 3.36, "with_it": 3.49}, "d_band_centre_of_the_bonded_atoms_when_clean_eV": -1.24, "largest_move_of_a_slab_atom_Å": 0.3, "wavenumbers_cm-1": "91 97 134 171 194 199 236 247 259 280 292 335 364 378 411 454 505 516 565 642 674 723 801 820 860 911 931 990 1007 1014 1041 1132 1164 1184 1188 1278 1287 1344 1356 1407 1413 1428 1437 1602 2892 2900 2948 2953 2986 3023 3054", "poses_and_their_eV_above_it_on_the_structures_mesh": [["Al to 4 Al and 1 Ru; C to 1 Al; O to 1 Al (×2); H to 1 Al (×2)", 0.0], ["Al to 4 Al and 1 Ru; O to 1 Al (×2); C to 1 Al; H to 1 Al (×2)", 0.0], ["Al to 1 Al; C to 1 Al; O to 1 Al (×2)", 0.21]], "structure_Å": "Al1 0.00 0.00 1.60; C2 1.40 -3.67 3.10; H3 2.30 -4.23 3.41; H4 0.91 -3.28 4.01; H5 0.71 -4.39 2.62; C6 1.77 -2.56 2.13; O7 0.50 -1.85 1.81; C8 2.76 -1.63 2.68; H9 3.58 -2.10 3.24; C10 2.79 -0.28 2.61; C11 3.78 0.60 3.30; H12 4.24 1.31 2.59; H13 4.58 0.01 3.77; H14 3.28 1.21 4.07; O15 1.81 0.46 1.93; H16 -1.69 -0.32 1.91; H17 -0.42 1.72 1.90; Ru(s) -0.12 0.15 -1.09; Al(s) 2.05 0.61 0.04; Al(s) -2.25 -0.31 0.15; Al(s) 0.27 -2.05 -0.02; Al(s) -0.55 2.27 0.18; Al(s) 2.64 -3.44 0.24"}, "run_times": ["a search for a fragment's poses with the learned potential PET-MAD (101 atoms): 1,088 s on 16 vCPUs (AMD EPYC).", "relaxations with a learned potential, and not DFT (101 atoms): 11 s on one shared H100.", "rev-vdW-DF2 relaxation of a slab, 5 runs (84 to 101 atoms): 28 to 274 s each on 16 vCPUs (AMD EPYC).", "rev-vdW-DF2 single point on a slab, with a search for lower electronic states, 3 runs (84 to 101 atoms): 16 to 451 s each on 16 vCPUs (AMD EPYC).", "r²SCAN+rVV10 single point on a slab, with a search for lower electronic states, 2 runs (84 to 101 atoms): 105 to 204 s each on 16 vCPUs (AMD EPYC).", "optB88-vdW single point on a slab, with a search for lower electronic states, 2 runs (84 to 101 atoms): 30 to 84 s each on 16 vCPUs (AMD EPYC).", "RPBE single point on a slab, with a search for lower electronic states, 2 runs (84 to 101 atoms): 25 to 29 s each on 16 vCPUs (AMD EPYC).", "rev-vdW-DF2 force constants of an adsorbate by finite differences in the DFT code, 3 runs (101 atoms): 454 to 630 s each on 16 vCPUs (AMD EPYC)."]}